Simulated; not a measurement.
{"formula": "Mg2In3CrS8", "space_group": "R-3m", "property": "magnetic ordering temperature, exchange couplings and magnons", "method": {"name": "r²SCAN fit to collinear orders' energies, with a classical Monte Carlo", "program": "The DFT code and UppASD 6.0.2", "known_error": "On insulators in our tests, it came within a quarter of the measured ordering temperature for 8 of 17, and was mostly too high."}, "notes": ["The couplings are from the energies of collinear orders, with the relaxed crystal held. 6 runs were made, in cells of up to 28 atoms. The k-meshes have 18 to 25 points.", "The magnons are from linear spin-wave theory without anisotropy.", "The Curie–Weiss temperature is much rougher than an ordering temperature, and can have the wrong sign where couplings compete.", "A coupling's neighbours are the number of such pairs that an atom of its first site has, on average.", "With the same couplings, quantum spins S would have mean-field and Curie–Weiss temperatures (S + 1)/S times as large as these classical ones.", "For Cr, Mn, Fe and Ni, r²SCAN's couplings are about 1.2 to 2.2 times too strong (judging by Alaei et al., arXiv:2504.15764). Classical spins order too low, which partly hides that in the temperature.", "The remaining notes are on the crystal's structure and ground state.", "r²SCAN can choose the wrong magnetic order, or give one to a crystal that really has none."], "caution": "Some of these results are doubtful; see the notes after them.", "structure": {"cell": {"a": 7.549, "c": 18.365}, "sites": [["Mg", "6c", 0, 0, 0.3749], ["In", "9d", 0.5, 0, 0.5], ["Cr", "3a", 0, 0, 0], ["S", "6c", 0, 0, 0.2427], ["S", "18h", 0.1518, 0.8482, 0.08]], "relaxed_in": "r²SCAN", "starting_structure": "a calculated one from the Materials Project"}, "values": {"neel_temperature_K": null, "mean_field_temperature_K": 12, "curie_weiss_temperature_K": -23, "model_keeps_the_order": true, "magnon_bandwidth_meV": 3.0, "fastest_magnon_speed_km_per_s": 2.8, "slowest_magnon_speed_km_per_s": 0.2, "mean_spins_with_what_they_induce_μB": {"Cr": 3.0}, "chief_couplings": [{"pair": "Cr–Cr", "distance_Å": 7.51, "neighbours": 6, "spins": "opposed", "J_meV": -0.76}, {"pair": "Cr–Cr", "distance_Å": 7.55, "neighbours": 6, "spins": "parallel", "J_meV": -0.25}]}, "ground_state": {"method": "r²SCAN", "program": "dft", "energy_above_hull_meV_per_atom": 18, "magnetic_order": "antiferromagnetic"}, "notes_on_the_results": {"notes": ["They are fitted to E = −Σ J e·e over pairs of unit vectors, so a positive J favours parallel spins. There are 2 couplings, out to 7.5 Å, which take in those of longer bonds. The fit misses the energies by 0.05 meV per spin, where those energies span 4.6 meV per spin. So large a misfit could hide weak couplings that matter, so the results are rough.", "All of one atom's couplings add up to: Cr +3.06 meV. In such a sum each counts as positive where it favours this order. In the model, parallel spins lie 4.5 meV per spin above this order, with the structure held.", "In the model this order is stable against every small turn, so no spiral, canting or other order lies lower.", "In a classical Monte Carlo (UppASD) it orders at 5.9 K, against 12 K in mean field. In two directions or three the order has next to no stiffness against a slow twist, since its couplings are weak there, or cancel. The Monte Carlo's figure then rests on what little holds the order together, and on the shape of the sample that was simulated, so it isn't given as a value. Whether and where the real crystal orders would also depend on quantum fluctuations and on the anisotropy, which is left out.", "The remaining notes are on the crystal's structure and ground state.", "Without a U, the gap in r²SCAN of a compound with moments on an open d shell can be several times too narrow."]}, "run_times": {"this_property": ["r²SCAN single point, 2 runs (28 atoms, 25 k-points, spin-polarised): 14 to 15 s each on 4 vCPUs (AMD EPYC).", "r²SCAN single point, 4 runs (28 atoms, 18 k-points, spin-polarised): 7 to 12 s each on 16 vCPUs (AMD EPYC), summing to 40 s.", "UppASD, classical Heisenberg Monte Carlo temperature scan with the model's ground state and spin waves (2 spins and 12 couplings per cell, supercells of some thousands of spins): 16 s on 16 vCPUs (Intel Xeon).", "Together these used 17 vCPU-minutes."]}}